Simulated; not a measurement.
{"formula": "Pd12AlSb3", "space_group": "P4/mmm", "property": "Bader charges", "method": {"name": "r²SCAN, with Bader's analysis of the density", "program": "our DFT code", "known_error": "In our tests on over 100 crystals, our DFT code's and VASP's mean charges of an element differed by 0.01 e in the median, and by about 0.3 e at most, in perchlorates, where our DFT code's match a calculation with all the electrons."}, "notes": ["Sites are numbered by element in the order of the structure's list, and are given only where an element's atoms differ by 0.05 e or more.", "A Bader charge is not an oxidation state: in a salt it's usually smaller, and in an alloy it also counts how the atoms share the space.", "Our own script averages the atoms' charges, and gives any maximum of the density on a bond between two like atoms of a non-metal or metalloid to those atoms.", "Electrons between the atoms, as in an electride, count as an atom's unless the density has a maximum there.", "The values leave out spin–orbit coupling."], "values": {"mean_charges_e": {"Pd": -0.3, "Al": 1.65, "Sb": 0.64}, "charges_of_unlike_sites_e": {"Pd1": -0.44, "Pd2": -0.21, "Pd3": -0.22, "Pd4": -0.42, "Pd5": -0.2}, "mean_basin_volumes_Å3": {"Pd": 16.1, "Al": 7.9, "Sb": 17.1}}, "structure": {"cell": {"a": 3.991, "c": 15.876}, "sites": [["Pd", "1a", 0, 0, 0], ["Pd", "1b", 0, 0, 0.5], ["Pd", "2g", 0, 0, 0.2475], ["Pd", "4i", 0, 0.5, 0.118], ["Pd", "4i", 0, 0.5, 0.373], ["Al", "1c", 0.5, 0.5, 0], ["Sb", "1d", 0.5, 0.5, 0.5], ["Sb", "2h", 0.5, 0.5, 0.2416]], "relaxed_in": "r²SCAN", "starting_structure": "a calculated one from the Alexandria database"}, "ground_state": {"method": "r²SCAN", "program": "our DFT code", "energy_above_hull_meV_per_atom": 48, "magnetic_order": "none"}, "run_times": {"this_property": ["Our DFT code, r²SCAN single point with Bader charges (16 atoms, 864 k-points): 31 s on 16 vCPUs (Intel Xeon)."]}}